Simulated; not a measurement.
{"formula": "Cu2HfTe2Se", "space_group": "C2/m", "property": "point defect", "of": {"defect": "Te on Se's site"}, "method": {"name": "r²SCAN supercell at one k-point, searched from several starting structures in PBEsol, corrected for its size, and set against HSE06's band edges", "program": "VASP 6.6.1, with our DFT code for the band edges and the permittivity, and pydefect 0.10.1 for the correction"}, "notes": ["Charges from +2 to −2 were calculated, in a supercell of 48 atoms whose images lie 10.8 Å apart. There, at one mean-value k-point, away from Γ, VASP relaxed 15 defect structures with PBEsol, and then, with r²SCAN, the best at each charge that the defect held. A relaxation stops, often at its first step in the second functional, once it is predicted to gain under 4 meV more in the first or 8 meV in the second, and that gain is counted. One that runs out of steps may have up to 50 meV left. The size correction (after Kumagai and Oba) uses a static permittivity of 11 to 20 by axis.", "An electron that might trap itself beside it wasn't sought. Only the nearest neighbours are listed, so longer bonds may be left out.", "The remaining notes are on the crystal's structure and ground state.", "r²SCAN puts Cu's and Ag's filled d levels too high, so such a compound's gap is typically 0.6 to 1.1 eV too narrow, and can close."], "structure": {"cell": {"a": 19.885, "b": 4.021, "c": 7.238, "beta": 98.39}, "sites": [["Cu", "4i", 0.0451, 0, 0.1569], ["Cu", "4i", 0.287, 0, 0.5761], ["Hf", "4i", 0.3579, 0, 0.9488], ["Te", "4i", 0.2498, 0, 0.2166], ["Te", "4i", 0.419, 0, 0.6294], ["Se", "4i", 0.083, 0, 0.854]], "relaxed_in": "r²SCAN", "starting_structure": "a calculated one from the Open Quantum Materials Database"}, "values": {"host_band_gap_eV": 0.89, "stable_charges": [0], "transition_levels": [], "formation_energy_with_fermi_level_at_valence_band_top_eV": {"0": -0.01}, "formation_energy_with_fermi_level_in_mid_gap_eV": -0.01, "growth_for_these_energies": {"favours_the_defect": "most", "chemical_potentials_from_elements_at_0_K_eV": {"Te": -0.22, "Se": -0.99}, "in_equilibrium_with": ["the phases into which the crystal would decompose, in its place", "elemental Cu", "solid Cu₇Te₄ from OQMD", "solid HfSe₂ from the Materials Project", "solid Cu₂HfTe₃ from the Materials Project"]}}, "ground_state": {"method": "r²SCAN", "program": "our DFT code", "energy_above_hull_meV_per_atom": 14, "magnetic_order": "none"}, "notes_on_the_results": {"notes": ["Aligned by the mean electrostatic potential, HSE06's valence-band top lies 0.31 eV below r²SCAN's, and its conduction-band bottom 0.09 eV above r²SCAN's, whose gap is 0.49 eV with the supercell's settings. These values leave out spin–orbit coupling, which narrows the ground state's gap by 0.09 eV. Unless it is said below, a deep level stays put while those edges move, so its depth changes by that edge's shift.", "The defect is neutral at every Fermi level, with no level in the gap.", "At a charge of 0, it has 2 Cu at 2.59 to 2.65 Å and 2 Hf at 2.84 Å, where Se had 2 Cu at 2.42 to 2.54 Å and 2 Hf at 2.64 Å, and lies 0.3 Å off the site.", "These energies put the crystal 14 meV per atom above its competing phases of other formulas, which is within the functional's error, so it is taken as level with them, which narrows the chemical potentials' range or fixes them.", "When neutral it costs about nothing, so it mixes freely with the host."], "on_the_method": {"known_error": "This sort of defect wasn't checked systematically, but donors' levels deeper than 0.1 eV were 0.4 eV from measured ones on average, and anion vacancies' 0.6 eV; formation energies were 0.5 eV off for Schottky and Frenkel pairs, nearly all in halides, and a like calculation of neutral oxygen vacancies was 0.8 eV off."}}, "run_times": {"this_property": ["Our DFT code, r²SCAN single point (12 atoms, 36 k-points): 14 s on 4 vCPUs (AMD EPYC).", "Our DFT code, HSE06 single point with band energies (12 atoms, 64 k-points, bands at 4 k-points): 6.8 min on 16 vCPUs (AMD EPYC).", "Our DFT code, HSE06 single point (12 atoms, 64 k-points): 3.2 min on 16 vCPUs (AMD EPYC).", "Our DFT code, r²SCAN single point with band energies (12 atoms, 80 k-points, bands at 4 k-points): 19 s on 4 vCPUs (AMD EPYC).", "Our DFT code, r²SCAN DFPT Γ-point phonons, permittivity and Born charges with their ground state (12 atoms, 135 k-points, 375-point k-mesh for the density and further k-points of its own for the field's response): 5.8 min on 16 vCPUs (AMD EPYC).", "pydefect, finite-size charge corrections, 12 runs: 2 to 3 s each on 4 vCPUs (Intel Xeon), summing to 25 s.", "Its runs, timed or not, include those on the perfect crystal, and any on an element, but not those behind its hull of competing phases."]}}